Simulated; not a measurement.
{"formula": "Lu2GeI2", "space_group": "R-3m", "property": "relaxed structure and formation energy", "method": {"name": "r²SCAN+rVV10", "program": "our DFT code", "known_error": "On layered crystals in our tests, it missed measured formation enthalpies by 0.08 eV per atom and volumes by 1.9% on average. Its competing phases and elements may have used any of our builds. Put on one zero, their energies agreed within 0.13 meV per atom in nine of ten, but about one magnetic run in fifty ended in another state."}, "notes": ["The values with spin–orbit coupling rest on a further run, with no atom moved. All the others leave it out. In our tests on six compounds, our DFT code and VASP differed by 0.01 eV per atom on average in the coupling's effect on the formation energy.", "The hull is built from a list of measured and predicted phases of these elements, in the same method. Most of those were relaxed by a learned potential and then loosely by DFT, which in a few left the potential's cell as it was.", "With spin–orbit coupling a gap in r²SCAN+rVV10 is usually too narrow, so it needn't be nearer the real one than the gap without."], "caution": "Some of these results are doubtful; see the notes after them.", "values": {"formation_energy_eV_per_atom": -1.324, "energy_above_hull_meV_per_atom": 0, "cohesive_energy_eV_per_atom": 4.55, "band_gap_eV": 0.34, "gap_is_direct": false, "least_direct_gap_eV": 0.87, "density_g_per_cm3": 7.34, "volume_Å3_per_atom": 30.62, "magnetic_order": "none", "formation_energy_with_spin_orbit_eV_per_atom": -1.311, "band_gap_with_spin_orbit_eV": 0.23, "least_direct_gap_with_spin_orbit_eV": 0.86, "dimensions_of_bonding": 2, "is_polar": false, "nearest_neighbours_Å": {"Lu–Ge": 2.81, "Lu–I": 3.09}, "neighbours": {"Lu": "3 Ge at 2.81 Å and 3 I at 3.09 Å", "Ge": "6 Lu at 2.81 Å [octahedron, angles 86 to 94°]", "I": "3 Lu at 3.09 Å"}, "shortest_distances_of_other_pairs_Å": {"Lu–Lu": 3.82}, "lowest_mixture_of_other_formulas": [{"formula": "Lu6Ge3I5", "space_group": "C2/m", "share_of_atoms": 0.7, "formation_energy_eV_per_atom": -1.233, "structure_is_by_analogy": true}, {"formula": "LuI3", "space_group": "R-3", "share_of_atoms": 0.2, "formation_energy_eV_per_atom": -1.539, "structure_is_by_analogy": true}, {"formula": "LuGe", "space_group": "Pnma", "share_of_atoms": 0.1, "formation_energy_eV_per_atom": -0.908, "structure_is_by_analogy": true}], "energy_above_that_mixture_meV_per_atom": -62}, "structure": {"cell": {"a": 4.124, "c": 31.185}, "sites": [["Lu", "6c", 0, 0, 0.3812], ["Ge", "3a", 0, 0, 0], ["I", "6c", 0, 0, 0.2223]], "relaxed_in": "r²SCAN+rVV10", "before_relaxation": {"source": "a calculated one, made by putting other elements into a structure from the Materials Project or the Crystallography Open Database and relaxing it with the learned potential PET-OMat", "space_group": "R-3m", "cell": {"a": 4.156, "c": 33.479}, "sites": [["Lu", "6c", 0, 0, 0.378], ["Ge", "3a", 0, 0, 0], ["I", "6c", 0, 0, 0.2292]]}}, "notes_on_the_results": {"notes": ["DFT reaches this structure both by itself and after a learned potential has taken the relaxation's first steps. No distortion of lower symmetry was looked for, except any that an order of spins or orbitals brings, so the crystal may be unstable against one.", "With a gap as narrow as this crystal's, r²SCAN+rVV10 can put the wrong valley lowest, as it does in Ge.", "Through its 3 I, Lu shares corners with 6 Lu (Lu–I–Lu 84°). That count leaves out Ge.", "The strongest bonds, judged by their lengths, form layers, and the shortest contact between those is I–I at 4.21 Å.", "The formation energy is relative to hcp Lu (ferromagnetic in r²SCAN+rVV10, unlike the real metal; the moments lower that metal by about 25 meV per Lu atom), diamond Ge and solid I₂.", "Another structure of this formula, one built by analogy with a form of La₂GeI₂, in space group P-3m1, lies 1 meV per atom above the crystal, which counts as a tie, and has nearly the same volume.", "The relaxed crystal is itself among the listed phases, one built by analogy with a form of Y₂GeI₂.", "No moments survive from a start with parallel spins.", "The band gap is indirect, from Γ to the zone-boundary point k = (0.5, 0, 0.5). The least direct gap lies at the zone-boundary point k = (0.5, 0, 0.5). Here k is in the reciprocal axes of the conventional cell.", "In r²SCAN+rVV10, a gap as narrow as this crystal's is often half the real one, or less."]}, "run_times": {"relaxation_and_ground_state": ["Our DFT code, r²SCAN+rVV10 single point, 7 runs (5 atoms): from 4 s (100 k-points) to 14 s (392 k-points) on 4 vCPUs (Intel Xeon), summing to 49 s.", "Our DFT code, r²SCAN+rVV10 relaxation, 4 runs (5 atoms): from 7 s (100 k-points, 4 steps) to 14 s (338 k-points, 3 steps) on 4 vCPUs, summing to 43 s.", "Our DFT code, r²SCAN+rVV10 single point with band energies (5 atoms, 169 k-points, bands at 89 k-points): 5 s on 16 vCPUs (AMD EPYC).", "Our DFT code, r²SCAN+rVV10 single point with band energies (5 atoms, 169 k-points, bands at 8 k-points): 10 s on 4 vCPUs (Intel Xeon Platinum 8488C).", "Our DFT code, r²SCAN+rVV10+SOC single point with band energies (5 atoms, 100 k-points, bands at 8 k-points): 6 s on 16 vCPUs (AMD EPYC).", "Our DFT code, r²SCAN+rVV10+SOC single point with band energies (5 atoms, 100 k-points, with a search for the band edges over many further k-points): 18 s on 4 vCPUs (Intel Xeon 6975P-C).", "Together these used 11 vCPU-minutes."]}}